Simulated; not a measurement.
{"formula": "CaAgTeF", "space_group": "P4/nmm", "property": "dielectric response", "method": {"name": "r²SCAN perturbation theory, at 0 K", "program": "dft", "known_error": "In our tests against measurements, in r²SCAN, electronic permittivities over 5, in transition metals' compounds, were typically 16% too high (12 crystals), and static ones under 20 in those compounds were 13% off (10, mostly measured at room temperature)."}, "notes": ["The indices and the reflectance, at normal incidence, hold well below the gap and above the vibrations, and the polarisability is by Clausius and Mossotti's relation. A single permittivity is a mean over directions, and the single index and the reflectance follow from the mean electronic permittivity. The principal indices are listed lowest first, and the birefringence is their spread.", "Tensors have x along a and y in the plane of a and b, and a Born tensor is that of the atom at its site's listed position, with a row for each direction of the field.", "The listed frequencies are harmonic, at Γ and transverse, with each degenerate set given once. Stability away from Γ wasn't calculated.", "The values leave out spin–orbit coupling.", "The remaining notes are on the crystal's structure and ground state.", "r²SCAN puts Cu's and Ag's filled d levels too high, so such a compound's gap is typically 0.6 to 1.1 eV too narrow, and can close.", "With spin–orbit coupling a gap in r²SCAN is usually too narrow, so it needn't be nearer the real one than the gap without."], "caution": "Some of these results are doubtful; see the notes after them.", "structure": {"origin_choice": 2, "cell": {"a": 4.147, "c": 9.682}, "sites": [["Ag", "2a", 0.75, 0.25, 0], ["Ca", "2c", 0.25, 0.25, 0.375], ["Te", "2c", 0.25, 0.25, 0.79], ["F", "2b", 0.75, 0.25, 0.5]], "relaxed_in": "r²SCAN", "starting_structure": "a calculated one from the Alexandria database"}, "values": {"static_permittivity": 15.9, "electronic_permittivity": 6.09, "ionic_permittivity": 9.84, "refractive_index": 2.47, "principal_refractive_indices": [2.285, 2.554, 2.554], "birefringence": 0.27, "reflectance_below_the_gap": 0.179, "electronic_polarisability_Å3_per_formula_unit": 12.5, "static_permittivity_tensor": [[15.7, 0, 0], [0, 15.7, 0], [0, 0, 16.3]], "electronic_permittivity_tensor": [[6.53, 0, 0], [0, 6.53, 0], [0, 0, 5.22]], "born_charges_e": [{"site": "Ag", "mean": 0.92, "tensor": [[1.04, 0, 0], [0, 1.04, 0], [0, 0, 0.68]]}, {"site": "Ca", "mean": 3.0, "tensor": [[2.75, 0, 0], [0, 2.75, 0], [0, 0, 3.51]]}, {"site": "Te", "mean": -2.05, "tensor": [[-2.33, 0, 0], [0, -2.33, 0], [0, 0, -1.5]]}, {"site": "F", "mean": -1.87, "tensor": [[-1.46, 0, 0], [0, -1.46, 0], [0, 0, -2.69]]}], "infrared_active_frequencies_cm-1": [51, 100, 108, 128, 214, 279], "permittivity_that_each_adds": [0.85, 2.94, 0.49, 1.88, 2.36, 1.33], "other_optical_frequencies_cm-1": [71, 72, 115, 128, 163, 213, 225, 269], "highest_polar_longitudinal_frequency_cm-1": 385}, "ground_state": {"method": "r²SCAN", "program": "dft", "energy_above_hull_meV_per_atom": 38, "magnetic_order": "none"}, "notes_on_the_results": {"notes": ["The k-mesh may be coarse for the vibrations. It wasn't refined further, since a small error in their forces would change the static permittivity by under 4%.", "Of the 9.84 that the ions add to the mean permittivity, 2.94 comes from the vibration at 100 cm⁻¹ (kinetic energy 43% Te, 36% Ca and 18% F), 2.36 from that at 214 cm⁻¹ (67% F and 33% Ca) and 1.88 from that at 128 cm⁻¹ (50% Te, 36% Ag and 13% Ca). The lowest vibration that adds 0.1 or more is at 51 cm⁻¹ (60% Ag, 17% Ca and 13% Te), and adds 0.85. The polar vibrations' mean frequency, weighted by what each adds and taken over inverse squares, is 108 cm⁻¹.", "The lowest optical vibration's kinetic energy is 60% Ag, 17% Ca and 13% Te, and the highest one's 78% F and 15% Ca.", "The structure's symmetry forbids piezoelectricity."]}, "run_times": {"this_property": ["r²SCAN DFPT Γ-point phonons, permittivity and Born charges with their ground state (8 atoms, 100 k-points, further k-points of its own for the field's response): 35 s on 16 vCPUs (Intel Xeon)."]}}